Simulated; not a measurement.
{"formula": "ScNiRhPt", "space_group": "Pmmm", "property": "magnetic moments under pressure", "method": {"name": "r²SCAN, from cells of slightly less and more volume with the shape and atoms relaxed, at 0 K", "program": "dft", "known_error": "In our tests of r²SCAN on three strongly magnetic metals, the net moment's fall with pressure was within 12% of the measured one in two of them, but three times too small in YFe₂, and in 29 crystals whose d ln m/d ln V was 1 or more, another meta-GGA found no magnetic order in half, and typically differed by a factor of two in the rest."}, "notes": ["The values leave out spin–orbit coupling.", "The remaining notes are on the crystal's structure and ground state.", "r²SCAN can give a metal moments that are too large, or that the real one lacks, and can choose the wrong order."], "structure": {"cell": {"a": 3.734, "b": 3.877, "c": 3.995}, "sites": [["Sc", "1a", 0, 0, 0], ["Ni", "1g", 0, 0.5, 0.5], ["Rh", "1f", 0.5, 0.5, 0], ["Pt", "1d", 0.5, 0, 0.5]], "relaxed_in": "r²SCAN", "starting_structure": "a calculated one from the Alexandria database"}, "values": {"log_moment_slope_with_log_volume": 1.19, "hydrostatic_bulk_modulus_GPa": 189}, "ground_state": {"method": "r²SCAN", "program": "dft", "energy_above_hull_meV_per_atom": 4, "magnetic_order": "ferromagnetic"}, "notes_on_the_results": {"notes": ["With 2% less and more volume (steps of 0.02 in ln V), and the shape and atoms relaxed, in the same magnetic order, the pressure changes by +3.95 and −3.60 GPa, which is a bulk modulus of 189 GPa. Each 1% of volume changes a by 0.30%, b by 0.37% and c by 0.33%.", "The integral of the spin density's size, which is 0.38 μB per atom, changes by −2.43% when squeezed and by +2.34% when stretched, so d ln m/d ln V is 1.19. The net moment changes by −0.020 and +0.019 μB per formula unit."]}, "run_times": {"this_property": ["r²SCAN relaxation in a fixed cell, 6 runs (4 atoms, 3,640 k-points, spin-polarised, 1 step): 16 to 21 s each on 16 vCPUs (AMD EPYC), summing to 1.9 min."]}}